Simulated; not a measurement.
{"formula": "CaAl2As2O7", "space_group": "R32", "property": "surface energy and band edges", "of": {"face": "(1 0 -1 4)", "termination": "O, with Al at 0.21 Å, O at 0.38 Å and O at 0.85 Å beneath it as cut"}, "method": {"name": "r²SCAN on a slab, with HSE06 for the band edges that are marked so", "program": "dft", "known_error": "In our tests on ten faces, ionisation energies were on average 0.4 eV off in HSE06 and 0.8 in r²SCAN, and up to 1.1 and 1.7 too low (MgO), and seven faces' affinities 0.3 and 0.4 eV off on average, and up to 0.9 and 1.2; the surface energy is untested."}, "notes": ["The cut parts groups that share a corner in the crystal, and leaves the bridging O on only one of them. Such a face may bond again in a way that wasn't found, and lie much lower.", "The band edges are the crystal's own, and leave out the face's states in the gap.", "The cut breaks 4.0 Al–O (1.78 Å) and 4.0 Ca–O (2.44 Å) bonds per nm², for the two new faces together.", "The slab is bare and stoichiometric. A learned potential (PET-OMat) chose its cut and starting positions, from which r²SCAN relaxed it, with its middle held. A reconstruction may have been missed.", "The remaining notes are on the crystal's structure and ground state.", "The gap in r²SCAN is typically 20 to 30% too narrow, by our tests."], "structure": {"cell": {"a": 5.112, "c": 22.973}, "sites": [["Ca", "3a", 0, 0, 0], ["Al", "6c", 0, 0, 0.4262], ["As", "6c", 0, 0, 0.2293], ["O", "3b", 0, 0, 0.5], ["O", "18f", 0.0134, 0.3859, 0.9352]], "relaxed_in": "r²SCAN", "starting_structure": "a calculated one from the Open Quantum Materials Database", "slab": {"atoms": 60, "thickness_A": 17.5, "surface_cell": {"a": 5.11, "b": 9.67, "gamma": 90.0}}}, "values": {"surface_energy_J_per_m2": 0.98, "ionisation_energy_eV": 6.3, "electron_affinity_eV": 1.61, "ionisation_energy_hse06_eV": 6.84, "electron_affinity_hse06_eV": 1.3, "gap_at_face_eV": 3.56, "filled_surface_states_above_valence_top_eV": 0.61, "empty_surface_states_below_conduction_bottom_eV": 0.52, "tensile_surface_stress_averaged_over_directions_N_per_m": -0.5, "outer_atoms_move_out_from_slab_middle_A": {"O": -0.05}}, "ground_state": {"method": "r²SCAN", "program": "dft", "energy_above_hull_meV_per_atom": 18, "magnetic_order": "none"}, "run_times": {"this_property": ["The learned potential PET-OMat, first guess at the structure, which DFT may not use (12 atoms): 8 s on 4 vCPUs (Intel Xeon).", "The learned potential PET-OMat, screening and relaxations of candidate slabs, 4 runs (at most 128 atoms): from 2.7 min (1 face) to 14 min (13 faces) on 16 vCPUs (AMD EPYC), summing to 23 min.", "r²SCAN single point, 12 runs: from 14 s (72 atoms, 3 k-points, cell with vacuum) to 5.6 min (120 atoms, 42 k-points, cell with vacuum) on 16 vCPUs, summing to 13 min.", "r²SCAN single point, 4 runs: from 13 s (12 atoms, 84 k-points) to 49 s (36 atoms, 6 k-points, cell with vacuum) on 4 vCPUs, summing to 2.2 min.", "r²SCAN single point, 4 runs: from 10 s (12 atoms, 90 k-points) to 55 s (48 atoms, 12 k-points, cell with vacuum) on 4 vCPUs, summing to 1.9 min.", "r²SCAN relaxation in a fixed cell (48 atoms, 8 k-points, cell with vacuum, 6 steps): 23 s on 16 vCPUs (AMD EPYC).", "r²SCAN relaxation in a fixed cell, 5 runs (8 k-points, cell with vacuum): from 26 s (36 atoms, 6 steps) to 95 s (120 atoms, 7 steps) on 16 vCPUs, summing to 3.8 min.", "r²SCAN single point with band energies, 3 runs (cell with vacuum): from 48 s (60 atoms, 12 k-points, bands at 18 k-points) to 3.2 min (120 atoms, 8 k-points, bands at 18 k-points) on 16 vCPUs (AMD EPYC), summing to 4.9 min.", "r²SCAN single point with band energies, 2 runs (12 atoms, bands at 1 k-point): 3 s (49 k-points) and 4 s (32 k-points) on 4 vCPUs (AMD EPYC).", "HSE06 single point with band energies (12 atoms, 32 k-points, bands at 2 k-points): 16 s on 16 vCPUs (AMD EPYC).", "HSE06 single point, 3 runs (cell with vacuum): from 54 s (36 atoms, 6 k-points) to 76 s (72 atoms, 3 k-points) on 16 vCPUs (AMD EPYC), summing to 3.2 min.", "Together these used 13 vCPU-hours.", "These runs were for 5 cuts of its faces together."]}}